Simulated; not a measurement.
{"property": "adsorption energy", "adsorbate": "MeCHO", "adsorbate_name": "acetaldehyde", "adsorbate_formula": "C2H4O", "surface": "bare θ-TaN(0001), ending in Ta", "series": ["Adsorption of aldehydes and ketones on bare θ-TaN(0001), ending in Ta, changing the groups on the carbonyl"], "definition": "The energy of the slab with one adsorbate, less those of the relaxed clean slab and the free adsorbate, so that a negative one means binding. It has no zero-point, thermal or spin–orbit term.", "method": "Plane-wave PAW DFT, with a dipole correction and Gaussian smearing of 0.2 eV, extrapolated to none. r²SCAN+rVV10 relaxed the slabs at a cutoff of 570 eV with a shifted 2×2 mesh, and their energies are single points with a shifted 3×3 mesh. rev-vdW-DF2 and vdW-DF2 each relaxed the lowest structure and its references again, with no search of its own (so a looser form may be lower in it) and with the slab scaled to its own lattice, at 510 eV (570 for vdW-DF2). The free adsorbate is in a box, at Γ with 0.01 eV of smearing. The DFT code's cutoffs are the middle of a smooth edge, and its single points have its search for lower electronic states. The slab's runs have no spin.", "slab": "The slab was cut from the bulk crystal, with 7 atomic layers, and Ta outermost on both sides. The lowest 3 are held at the bulk's places. Its cell has 48 Ta and 36 N, and one adsorbate on one side, which is 1.12 per nm².", "search": "The learned potential PET-MAD with D3 and another learned potential proposed poses from 240 starts and 48 further moves. DFT took a few steps in 10 trials, and went on to relax 3. The search was for the whole molecule, and didn't look for its reactions, whose products may lie much lower. Starts were put in contact, so a barrier may lie between the gas and a structure here.", "known_errors": "Against 5 measured energies of small molecules on RuO₂, IrO₂ and TiN, r²SCAN+rVV10 failed our check. It missed them by 0.47 eV on average (41% of their mean), mostly binding too strongly. The other methods' errors in the energies were 31% in rev-vdW-DF2, 17% in vdW-DF2 and 36% in RPBE. Against the RPA on its own structures, on Cu, Ru, Mo and TiN, r²SCAN+rVV10 bound molecules more strongly by 0.42 eV on average (44%, in 38 cases), and atoms and radicals by 0.45 eV (12%, in 17). rev-vdW-DF2 did so by 21% and 13%. In 70 random cases, two searches that were at least as thorough as this one differed by over 0.05 eV in five (by up to 1.2 eV, or about 50%), and in a sixth only one of them found a minimum with the molecule whole. So a lower structure is missed in a few per cent or more. In 25 cases, 1.3 to 2 times the area moved the energy by 0.02 eV on average (1%), and 0.19 at most. On ten metallic faces two more held layers moved CO's and O's energies by 0.06 eV on average (2%), and by 0.13 at most.", "notes": ["θ-TaN has the structure of WC, and isn't the usual hexagonal phase, ε. Barrier films are mostly cubic or amorphous.", "The energies here count from a higher, metastable form."], "adsorption_energy_eV": {"r²SCAN+rVV10": -3.37, "rev-vdW-DF2": -2.97, "vdW-DF2": -2.28}, "agreement": "The 3 functionals agree on the sign. They span 1.09 eV, or 32% of r²SCAN+rVV10's value.", "log10_of_the_desorption_rate_per_s": {"about": "Only an estimate, which takes the binding energy for the barrier. Its prefactor of 1e16 per second is assumed, and could be off by two or three powers of ten. Each 0.1 eV of error in the energy is about another, and r²SCAN+rVV10 mostly binds too strongly, so the true rate is probably higher, and may lie outside the range. A reaction may come first.", "150 °C": {"r²SCAN+rVV10": -24, "range_over_the_functionals": [-24, -11]}, "300 °C": {"r²SCAN+rVV10": -14, "range_over_the_functionals": [-14, -4]}}, "in_r²SCAN+rVV10": {"geometry": {"about": "A bond here is a distance within 0.4 Å of the sum of two covalent radii, or 0.3 Å with H.", "binding": "Its O is bonded to 2 Ta of the surface; 1 of its C is bonded to 2 Ta of the surface; 1 of its H is bonded to 1 Ta of the surface.", "bonds_to_the_surface": {"adsorbate O (which had bonds to 1 C) to surface Ta (which had 3 N among its neighbours)": {"ang": [2.11, 2.12], "bond_index_ICOBI": [0.46, 0.49]}, "adsorbate C (which had bonds to 1 C, 1 H and 1 O) to surface Ta (which had 3 N among its neighbours)": {"ang": [2.27, 2.45], "bond_index_ICOBI": [0.44, 0.26]}, "adsorbate H (which had bonds to 1 C) to surface Ta (which had 3 N among its neighbours)": {"ang": [2.0], "bond_index_ICOBI": [0.12]}}, "height_of_its_lowest_O_over_the_outermost_Ta_ang": 1.51, "its_most_changed_bonds_free_and_adsorbed_ang": {"C–O": [[1.203, 1.456]], "C–H": [[1.114, 1.161], [1.087, 1.091], [1.093, 1.089], [1.093, 1.094]], "C–C": [[1.495, 1.507]]}, "angles_free_and_adsorbed_deg": {"at its bonded C": [[115.0, 120.3, 124.7], [104.8, 105.0, 111.3]]}, "largest_move_in_the_slab_but_for_H_ang": {"Ta": 0.12}, "shortest_distance_to_its_periodic_images_ang": 7.49}, "parts_of_the_energy_eV": {"straining_the_slab": 0.16, "straining_the_adsorbate": 2.94, "joining_the_two_in_those_shapes": -6.47}, "rVV10's_term_within_the_whole_eV": -0.35, "bader_charges_e": {"net_on_the_adsorbate's_atoms": -1.16, "at_its_closest_bonds_before_and_after": {"adsorbate O (which had bonds to 1 C)": [-1.17, -1.17], "adsorbate H (which had bonds to 1 C)": [0.0, -0.04], "adsorbate C (which had bonds to 1 C, 1 H and 1 O)": [1.09, -0.07], "surface Ta (which had 3 N among its neighbours)": [0.79, 1.18]}}, "dipole_of_the_free_adsorbate_debye": 2.85, "work_function_clean_and_covered_eV": [5.23, 4.52], "d_band_centre_of_the_clean_site_from_the_fermi_level_eV": {"Ta": 1.42}, "other_relaxed_structures": [{"binding": "1 of its C is bonded to 2 Ta of the surface; its O is bonded to 3 Ta of the surface; 1 of its H is bonded to 1 Ta of the surface.", "closest_bonds": ["adsorbate C (which had bonds to 1 C, 1 H and 1 O) to surface Ta (which had 3 N among its neighbours), 2.20 Å", "adsorbate O (which had bonds to 1 C) to surface Ta (which had 3 N among its neighbours), 2.10 Å"], "energy_from_the_same_zero_eV": -3.29}], "structure": {"about": "In Å, from the slab's nearest atom, with z along the outward normal.", "cell_ang": [[10.15, 0.0, 0.0], [-5.075, 8.79, 0.0], [0.0, 0.0, 30.0]], "adsorbate": ["C 1.89 -0.39 3.12", "C 1.22 -0.66 1.80", "O 1.19 -2.09 1.51", "H 1.98 0.69 3.27", "H 2.88 -0.82 3.15", "H 1.30 -0.81 3.94", "H 0.11 -0.36 1.96"], "nearest_atoms_of_the_slab": ["Ta 0.00 0.00 0.00", "Ta 2.60 -1.61 0.01", "Ta 0.03 -3.08 0.04", "Ta 2.57 1.32 0.01", "N 0.88 -1.58 -1.43", "Ta 2.59 -4.52 -0.01", "Ta -2.50 -1.58 -0.01", "Ta -2.52 1.37 -0.01", "Ta 0.02 2.85 -0.02", "N 0.87 -4.51 -1.46", "N 3.43 -3.04 -1.47", "N 0.87 1.37 -1.48", "N -1.67 -0.10 -1.47"]}}, "as_the_other_functionals_relaxed_it": {"rev-vdW-DF2": {"lattice_longer_by_percent": 0.3, "bond_from_its_O_to_Ta_ang": 2.12}, "vdW-DF2": {"lattice_longer_by_percent": 2.7, "bond_from_its_O_to_Ta_ang": 2.15}}, "orbital_levels_from_the_vacuum_eV": {"about": "An empty level within 1.2 eV of the vacuum is left out.", "r²SCAN+rVV10": {"free_adsorbate": {"highest_filled": -6.19, "lowest_empty": -1.66}}}, "runs_below": "They are those on the slab with its adsorbate, and any that ran out of memory. The references' had like inputs, and are left out with their warnings. The first steps were stopped after six on purpose, which the DFT code can call a failure.", "run_times": ["relaxations with a learned potential, and not DFT (91 atoms): 31 s on one shared H100.", "search for poses with the learned potential PET-MAD-S 1.6.0 and D3 (91 atoms): 780 s on 16 vCPUs (AMD EPYC).", "r²SCAN+rVV10 first steps from several poses in the DFT code, 3 runs (91 atoms): 1,179 to 1,548 s each on 8 vCPUs (AMD EPYC).", "r²SCAN+rVV10 relaxation, 3 runs (91 atoms): 463 to 1,122 s each on 8 vCPUs (AMD EPYC, Intel Xeon).", "run in the DFT code that needed more memory, 2 runs: 762 to 1,489 s each on 8 vCPUs (AMD EPYC, Intel Xeon).", "r²SCAN+rVV10 single point (91 atoms): 593 s on 16 vCPUs (AMD EPYC).", "r²SCAN+rVV10 single point (91 atoms): 1,880 s on 8 vCPUs (Intel Xeon).", "rev-vdW-DF2 relaxation (91 atoms): 278 s on 8 vCPUs (AMD EPYC).", "rev-vdW-DF2 single point (91 atoms): 780 s on 8 vCPUs (Intel Xeon).", "vdW-DF2 relaxation (91 atoms): 865 s on 8 vCPUs (Intel Xeon).", "vdW-DF2 single point (91 atoms): 196 s on 8 vCPUs (AMD EPYC)."]}